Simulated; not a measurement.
{"series": "A molecule breaks one of a surface atom's bonds (the proton's relay: none; the surface: Ge(100)-(2×1), with one H on each dimer atom; the site: 1; the bond: to H; the atom's end groups: H; the atom's bonds to the solid: 3)", "what_changes": "the etchant", "about": "These values are gathered from the members' own records, and the series may have further members that aren't given here. A pair of members is compared in the methods that have both. The methods disagree on it if two put it in opposite orders, each by more than any stated margin, and it's otherwise too close to tell if one is within that margin. Signs are counted likewise. A percentage is null where the mean size is within the margin. Agreement between methods doesn't show that they're right.", "quantities": [{"quantity": "the barrier from the lowest earlier minimum on the surface to the saddle, in eV", "methods_and_checks": ["Plane-wave PAW DFT on slabs in VASP 6.6.1, with no zero-point terms. A learned potential proposed the structures, r²SCAN+rVV10 converged them, and any other method is a single point on those. Where 17 saddles from the same search were set against experiments, mostly for small molecules on silicon and metals, r²SCAN+rVV10's energy from the gas was off by 0.38 eV on average (70% of their mean size), and too low in 16. Against seven measured activation energies of eliminations from silanes, halodisilanes and germanes in the gas, r²SCAN+rVV10 with zero-point terms was off by 0.18 eV on average (8%), and missed our mark on the changes between like reactions (0.28 eV off, or about 100% of their mean size). On those molecules ωB97M-V (7%) and CCSD(T) (5%) met our marks. The highest step of one atom's removal didn't predict the measured activation energies of eight whole etches of Si and SiO₂, and missed our mark. Three of those, all by halogens or their atoms, had a stage for which no path to a stable product was found, and the other five were off by 0.8 eV on average (about 80%). These checks, and any counts of repeated searches, are from calculations in our DFT code, another code. The quickest 26 of 28 steps that were searched afresh in both codes had the same sort of outcome, though in one a search found only a part of the path. Their r²SCAN+rVV10 barriers and other energies differed by a mean 0.018 eV (under 2%), and by at most 0.05 eV but for two reaction energies (0.13 and 0.28 eV), whose searches probably found different products. The other 2 weren't compared. RPBE has no dispersion term, so can put a state that dispersion binds, as it does a large adsorbed molecule, far too high. The methods' agreement is therefore also counted without it. A value “on a cluster” is a hybrid's on the slab, corrected to the named method on a cluster that is cut from it, and so isn't independent of that hybrid's."], "members": [{"member": "F₂", "note": "A path with no barrier was found. A search for the etchant's first reaction there has a record of its own. Its path was found by leading the etchant in along one line, and a free one may react elsewhere first. Its molecule's second half binds only later, and may well land elsewhere."}, {"member": "HBr", "r²SCAN+rVV10": 0.94, "HSE06-D3(BJ)": 0.96, "rev-vdW-DF2": 0.7, "RPBE": 0.97, "ωB97M-V on a cluster": 1.03}, {"member": "HCl", "r²SCAN+rVV10": 1.14, "CCSD(T) on a cluster": 1.45, "HSE06-D3(BJ)": 1.21, "rev-vdW-DF2": 1.01, "RPBE": 1.26, "ωB97M-V on a cluster": 1.3}, {"member": "HF", "r²SCAN+rVV10": 1.44, "CCSD(T) on a cluster": 1.8, "HSE06-D3(BJ)": 1.58, "rev-vdW-DF2": 1.29, "RPBE": 1.38, "ωB97M-V on a cluster": 1.63}, {"member": "H₂O", "r²SCAN+rVV10": 1.86, "CCSD(T) on a cluster": 2.2, "HSE06-D3(BJ)": 1.96, "rev-vdW-DF2": 1.73, "RPBE": 1.77, "ωB97M-V on a cluster": 2.09}, {"member": "MeOH", "r²SCAN+rVV10": 1.66, "CCSD(T) on a cluster": 1.98, "HSE06-D3(BJ)": 1.77, "rev-vdW-DF2": 1.54, "RPBE": 1.7, "ωB97M-V on a cluster": 1.9}], "agreement": {"margin": 0.03, "all methods but RPBE and ωB97M-V on a cluster and CCSD(T) on a cluster": {"on_each_member's_sign": {"agree": 5, "disagree": 0}, "on_each_pair's_order": {"agree": 10, "disagree": 0}}, "all methods": {"on_each_member's_sign": {"agree": 5, "disagree": 0}, "on_each_pair's_order": {"agree": 10, "disagree": 0}}, "HSE06-D3(BJ) against r²SCAN+rVV10": {"on_each_member's_sign": {"agree": 5, "disagree": 0}, "on_each_pair's_order": {"agree": 10, "disagree": 0}, "mean_difference": 0.088, "mean_absolute_difference_as_percent_of_the_mean_size": 6.3, "mean_absolute_difference_in_changes_between_members_as_percent_of_their_mean_size": 11.9}, "rev-vdW-DF2 against r²SCAN+rVV10": {"on_each_member's_sign": {"agree": 5, "disagree": 0}, "on_each_pair's_order": {"agree": 10, "disagree": 0}, "mean_difference": -0.154, "mean_absolute_difference_as_percent_of_the_mean_size": 10.9, "mean_absolute_difference_in_changes_between_members_as_percent_of_their_mean_size": 11.0}, "RPBE against r²SCAN+rVV10": {"on_each_member's_sign": {"agree": 5, "disagree": 0}, "on_each_pair's_order": {"agree": 10, "disagree": 0}, "mean_difference": 0.008, "mean_absolute_difference_as_percent_of_the_mean_size": 4.8, "mean_absolute_difference_in_changes_between_members_as_percent_of_their_mean_size": 22.0}, "ωB97M-V on a cluster against r²SCAN+rVV10": {"on_each_member's_sign": {"agree": 5, "disagree": 0}, "on_each_pair's_order": {"agree": 10, "disagree": 0}, "mean_difference": 0.182, "mean_absolute_difference_as_percent_of_the_mean_size": 12.9, "mean_absolute_difference_in_changes_between_members_as_percent_of_their_mean_size": 15.7}, "CCSD(T) on a cluster against r²SCAN+rVV10": {"on_each_member's_sign": {"agree": 4, "disagree": 0}, "on_each_pair's_order": {"agree": 6, "disagree": 0}, "mean_difference": 0.333, "mean_absolute_difference_as_percent_of_the_mean_size": 21.8, "mean_absolute_difference_in_changes_between_members_as_percent_of_their_mean_size": 7.1}}}, {"quantity": "the largest rise on the whole way from the reactants to the products, any desorption included, in eV", "methods_and_checks": ["Plane-wave PAW DFT on slabs in VASP 6.6.1, with no zero-point terms. A learned potential proposed the structures, r²SCAN+rVV10 converged them, and any other method is a single point on those. Where 17 saddles from the same search were set against experiments, mostly for small molecules on silicon and metals, r²SCAN+rVV10's energy from the gas was off by 0.38 eV on average (70% of their mean size), and too low in 16. Against seven measured activation energies of eliminations from silanes, halodisilanes and germanes in the gas, r²SCAN+rVV10 with zero-point terms was off by 0.18 eV on average (8%), and missed our mark on the changes between like reactions (0.28 eV off, or about 100% of their mean size). On those molecules ωB97M-V (7%) and CCSD(T) (5%) met our marks. The highest step of one atom's removal didn't predict the measured activation energies of eight whole etches of Si and SiO₂, and missed our mark. Three of those, all by halogens or their atoms, had a stage for which no path to a stable product was found, and the other five were off by 0.8 eV on average (about 80%). These checks, and any counts of repeated searches, are from calculations in our DFT code, another code. The quickest 26 of 28 steps that were searched afresh in both codes had the same sort of outcome, though in one a search found only a part of the path. Their r²SCAN+rVV10 barriers and other energies differed by a mean 0.018 eV (under 2%), and by at most 0.05 eV but for two reaction energies (0.13 and 0.28 eV), whose searches probably found different products. The other 2 weren't compared. RPBE has no dispersion term, so can put a state that dispersion binds, as it does a large adsorbed molecule, far too high. The methods' agreement is therefore also counted without it. A value “on a cluster” is a hybrid's on the slab, corrected to the named method on a cluster that is cut from it, and so isn't independent of that hybrid's."], "members": [{"member": "F₂", "note": "No saddle was found. Its own record lists a doubt. A search for the etchant's first reaction there has a record of its own. Its path was found by leading the etchant in along one line, and a free one may react elsewhere first. Its molecule's second half binds only later, and may well land elsewhere.", "r²SCAN+rVV10": 0.21, "CCSD(T) on a cluster": 0.16, "HSE06-D3(BJ)": 0.16, "rev-vdW-DF2": 0.17, "RPBE": 0.0, "ωB97M-V on a cluster": 0.17}, {"member": "HBr", "r²SCAN+rVV10": 0.94, "HSE06-D3(BJ)": 0.96, "rev-vdW-DF2": 0.7, "RPBE": 1.12, "ωB97M-V on a cluster": 1.03}, {"member": "HCl", "r²SCAN+rVV10": 1.14, "CCSD(T) on a cluster": 1.45, "HSE06-D3(BJ)": 1.21, "rev-vdW-DF2": 1.01, "RPBE": 1.4, "ωB97M-V on a cluster": 1.3}, {"member": "HF", "r²SCAN+rVV10": 1.44, "CCSD(T) on a cluster": 1.8, "HSE06-D3(BJ)": 1.58, "rev-vdW-DF2": 1.29, "RPBE": 1.38, "ωB97M-V on a cluster": 1.63}, {"member": "H₂O", "r²SCAN+rVV10": 1.86, "CCSD(T) on a cluster": 2.2, "HSE06-D3(BJ)": 1.96, "rev-vdW-DF2": 1.73, "RPBE": 1.85, "ωB97M-V on a cluster": 2.09}, {"member": "MeOH", "r²SCAN+rVV10": 1.66, "CCSD(T) on a cluster": 1.98, "HSE06-D3(BJ)": 1.77, "rev-vdW-DF2": 1.54, "RPBE": 1.88, "ωB97M-V on a cluster": 1.9}], "agreement": {"margin": 0.03, "all methods but CCSD(T) on a cluster and RPBE and ωB97M-V on a cluster": {"on_each_member's_sign": {"agree": 6, "disagree": 0}, "on_each_pair's_order": {"agree": 15, "disagree": 0}}, "all methods": {"on_each_member's_sign": {"agree": 5, "disagree": 0, "too_close_to_tell": 1}, "on_each_pair's_order": {"agree": 13, "disagree": 0, "too_close_to_tell": 2}}, "HSE06-D3(BJ) against r²SCAN+rVV10": {"on_each_member's_sign": {"agree": 6, "disagree": 0}, "on_each_pair's_order": {"agree": 15, "disagree": 0}, "mean_difference": 0.065, "mean_absolute_difference_as_percent_of_the_mean_size": 6.8, "mean_absolute_difference_in_changes_between_members_as_percent_of_their_mean_size": 11.7}, "rev-vdW-DF2 against r²SCAN+rVV10": {"on_each_member's_sign": {"agree": 6, "disagree": 0}, "on_each_pair's_order": {"agree": 15, "disagree": 0}, "mean_difference": -0.135, "mean_absolute_difference_as_percent_of_the_mean_size": 11.2, "mean_absolute_difference_in_changes_between_members_as_percent_of_their_mean_size": 10.2}, "RPBE against r²SCAN+rVV10": {"on_each_member's_sign": {"agree": 5, "disagree": 0, "too_close_to_tell": 1}, "on_each_pair's_order": {"agree": 13, "disagree": 0, "too_close_to_tell": 2}, "mean_difference": 0.0633, "mean_absolute_difference_as_percent_of_the_mean_size": 13.0, "mean_absolute_difference_in_changes_between_members_as_percent_of_their_mean_size": 31.6}, "ωB97M-V on a cluster against r²SCAN+rVV10": {"on_each_member's_sign": {"agree": 6, "disagree": 0}, "on_each_pair's_order": {"agree": 15, "disagree": 0}, "mean_difference": 0.145, "mean_absolute_difference_as_percent_of_the_mean_size": 13.1, "mean_absolute_difference_in_changes_between_members_as_percent_of_their_mean_size": 17.3}, "CCSD(T) on a cluster against r²SCAN+rVV10": {"on_each_member's_sign": {"agree": 5, "disagree": 0}, "on_each_pair's_order": {"agree": 10, "disagree": 0}, "mean_difference": 0.256, "mean_absolute_difference_as_percent_of_the_mean_size": 21.9, "mean_absolute_difference_in_changes_between_members_as_percent_of_their_mean_size": 22.3}}}, {"quantity": "the saddle's energy from the gas, in eV", "methods_and_checks": ["Plane-wave PAW DFT on slabs in VASP 6.6.1, with no zero-point terms. A learned potential proposed the structures, r²SCAN+rVV10 converged them, and any other method is a single point on those. Where 17 saddles from the same search were set against experiments, mostly for small molecules on silicon and metals, r²SCAN+rVV10's energy from the gas was off by 0.38 eV on average (70% of their mean size), and too low in 16. Against seven measured activation energies of eliminations from silanes, halodisilanes and germanes in the gas, r²SCAN+rVV10 with zero-point terms was off by 0.18 eV on average (8%), and missed our mark on the changes between like reactions (0.28 eV off, or about 100% of their mean size). On those molecules ωB97M-V (7%) and CCSD(T) (5%) met our marks. The highest step of one atom's removal didn't predict the measured activation energies of eight whole etches of Si and SiO₂, and missed our mark. Three of those, all by halogens or their atoms, had a stage for which no path to a stable product was found, and the other five were off by 0.8 eV on average (about 80%). These checks, and any counts of repeated searches, are from calculations in our DFT code, another code. The quickest 26 of 28 steps that were searched afresh in both codes had the same sort of outcome, though in one a search found only a part of the path. Their r²SCAN+rVV10 barriers and other energies differed by a mean 0.018 eV (under 2%), and by at most 0.05 eV but for two reaction energies (0.13 and 0.28 eV), whose searches probably found different products. The other 2 weren't compared. RPBE has no dispersion term, so can put a state that dispersion binds, as it does a large adsorbed molecule, far too high. The methods' agreement is therefore also counted without it. A value “on a cluster” is a hybrid's on the slab, corrected to the named method on a cluster that is cut from it, and so isn't independent of that hybrid's."], "members": [{"member": "F₂", "note": "A path with no barrier was found. A search for the etchant's first reaction there has a record of its own. Its path was found by leading the etchant in along one line, and a free one may react elsewhere first. Its molecule's second half binds only later, and may well land elsewhere."}, {"member": "HBr", "r²SCAN+rVV10": 0.74, "HSE06-D3(BJ)": 0.66, "rev-vdW-DF2": 0.49, "RPBE": 1.12, "ωB97M-V on a cluster": 0.8}, {"member": "HCl", "r²SCAN+rVV10": 0.93, "CCSD(T) on a cluster": 1.25, "HSE06-D3(BJ)": 0.96, "rev-vdW-DF2": 0.81, "RPBE": 1.4, "ωB97M-V on a cluster": 1.1}, {"member": "HF", "r²SCAN+rVV10": 1.2, "CCSD(T) on a cluster": 1.64, "HSE06-D3(BJ)": 1.39, "rev-vdW-DF2": 1.09, "RPBE": 1.4, "ωB97M-V on a cluster": 1.45}, {"member": "H₂O", "r²SCAN+rVV10": 1.59, "CCSD(T) on a cluster": 1.99, "HSE06-D3(BJ)": 1.72, "rev-vdW-DF2": 1.49, "RPBE": 1.85, "ωB97M-V on a cluster": 1.86}, {"member": "MeOH", "r²SCAN+rVV10": 1.35, "CCSD(T) on a cluster": 1.69, "HSE06-D3(BJ)": 1.47, "rev-vdW-DF2": 1.24, "RPBE": 1.88, "ωB97M-V on a cluster": 1.6}], "agreement": {"margin": 0.03, "all methods but RPBE and ωB97M-V on a cluster and CCSD(T) on a cluster": {"on_each_member's_sign": {"agree": 5, "disagree": 0}, "on_each_pair's_order": {"agree": 10, "disagree": 0}}, "all methods": {"on_each_member's_sign": {"agree": 5, "disagree": 0}, "on_each_pair's_order": {"agree": 8, "disagree": 0, "too_close_to_tell": 2}}, "HSE06-D3(BJ) against r²SCAN+rVV10": {"on_each_member's_sign": {"agree": 5, "disagree": 0}, "on_each_pair's_order": {"agree": 10, "disagree": 0}, "mean_difference": 0.078, "mean_absolute_difference_as_percent_of_the_mean_size": 9.5, "mean_absolute_difference_in_changes_between_members_as_percent_of_their_mean_size": 30.2}, "rev-vdW-DF2 against r²SCAN+rVV10": {"on_each_member's_sign": {"agree": 5, "disagree": 0}, "on_each_pair's_order": {"agree": 10, "disagree": 0}, "mean_difference": -0.138, "mean_absolute_difference_as_percent_of_the_mean_size": 11.9, "mean_absolute_difference_in_changes_between_members_as_percent_of_their_mean_size": 14.6}, "RPBE against r²SCAN+rVV10": {"on_each_member's_sign": {"agree": 5, "disagree": 0}, "on_each_pair's_order": {"agree": 8, "disagree": 0, "too_close_to_tell": 2}, "mean_difference": 0.368, "mean_absolute_difference_as_percent_of_the_mean_size": 31.7, "mean_absolute_difference_in_changes_between_members_as_percent_of_their_mean_size": 41.0}, "ωB97M-V on a cluster against r²SCAN+rVV10": {"on_each_member's_sign": {"agree": 5, "disagree": 0}, "on_each_pair's_order": {"agree": 10, "disagree": 0}, "mean_difference": 0.2, "mean_absolute_difference_as_percent_of_the_mean_size": 17.2, "mean_absolute_difference_in_changes_between_members_as_percent_of_their_mean_size": 23.6}, "CCSD(T) on a cluster against r²SCAN+rVV10": {"on_each_member's_sign": {"agree": 4, "disagree": 0}, "on_each_pair's_order": {"agree": 6, "disagree": 0}, "mean_difference": 0.375, "mean_absolute_difference_as_percent_of_the_mean_size": 29.6, "mean_absolute_difference_in_changes_between_members_as_percent_of_their_mean_size": 19.7}}}, {"quantity": "the reaction energy, in eV", "methods_and_checks": ["Plane-wave PAW DFT on slabs in VASP 6.6.1, with no zero-point terms. A learned potential proposed the structures, r²SCAN+rVV10 converged them, and any other method is a single point on those. Where 17 saddles from the same search were set against experiments, mostly for small molecules on silicon and metals, r²SCAN+rVV10's energy from the gas was off by 0.38 eV on average (70% of their mean size), and too low in 16. Against seven measured activation energies of eliminations from silanes, halodisilanes and germanes in the gas, r²SCAN+rVV10 with zero-point terms was off by 0.18 eV on average (8%), and missed our mark on the changes between like reactions (0.28 eV off, or about 100% of their mean size). On those molecules ωB97M-V (7%) and CCSD(T) (5%) met our marks. The highest step of one atom's removal didn't predict the measured activation energies of eight whole etches of Si and SiO₂, and missed our mark. Three of those, all by halogens or their atoms, had a stage for which no path to a stable product was found, and the other five were off by 0.8 eV on average (about 80%). These checks, and any counts of repeated searches, are from calculations in our DFT code, another code. The quickest 26 of 28 steps that were searched afresh in both codes had the same sort of outcome, though in one a search found only a part of the path. Their r²SCAN+rVV10 barriers and other energies differed by a mean 0.018 eV (under 2%), and by at most 0.05 eV but for two reaction energies (0.13 and 0.28 eV), whose searches probably found different products. The other 2 weren't compared. RPBE has no dispersion term, so can put a state that dispersion binds, as it does a large adsorbed molecule, far too high. The methods' agreement is therefore also counted without it. A value “on a cluster” is a hybrid's on the slab, corrected to the named method on a cluster that is cut from it, and so isn't independent of that hybrid's."], "members": [{"member": "F₂", "note": "Its own record lists a doubt. A search for the etchant's first reaction there has a record of its own.", "r²SCAN+rVV10": -6.02, "CCSD(T) on a cluster": -6.05, "HSE06-D3(BJ)": -6.03, "rev-vdW-DF2": -5.82, "RPBE": -5.72, "ωB97M-V on a cluster": -6.07}, {"member": "HBr", "r²SCAN+rVV10": -0.89, "HSE06-D3(BJ)": -0.9, "rev-vdW-DF2": -0.93, "RPBE": -0.71, "ωB97M-V on a cluster": -0.83}, {"member": "HCl", "r²SCAN+rVV10": -0.7, "CCSD(T) on a cluster": -0.61, "HSE06-D3(BJ)": -0.66, "rev-vdW-DF2": -0.74, "RPBE": -0.55, "ωB97M-V on a cluster": -0.64}, {"member": "HF", "r²SCAN+rVV10": -0.37, "CCSD(T) on a cluster": -0.22, "HSE06-D3(BJ)": -0.21, "rev-vdW-DF2": -0.4, "RPBE": -0.33, "ωB97M-V on a cluster": -0.28}, {"member": "H₂O", "r²SCAN+rVV10": -0.01, "CCSD(T) on a cluster": 0.08, "HSE06-D3(BJ)": 0.12, "rev-vdW-DF2": -0.04, "RPBE": 0.1, "ωB97M-V on a cluster": 0.08}, {"member": "MeOH", "r²SCAN+rVV10": -0.19, "CCSD(T) on a cluster": -0.14, "HSE06-D3(BJ)": -0.06, "rev-vdW-DF2": -0.24, "RPBE": 0.16, "ωB97M-V on a cluster": -0.11}], "agreement": {"margin": 0.03, "all methods but CCSD(T) on a cluster and RPBE and ωB97M-V on a cluster": {"on_each_member's_sign": {"agree": 5, "disagree": 1}, "on_each_pair's_order": {"agree": 15, "disagree": 0}}, "all methods": {"on_each_member's_sign": {"agree": 4, "disagree": 2}, "on_each_pair's_order": {"agree": 14, "disagree": 1}}, "HSE06-D3(BJ) against r²SCAN+rVV10": {"on_each_member's_sign": {"agree": 5, "disagree": 0, "too_close_to_tell": 1}, "on_each_pair's_order": {"agree": 15, "disagree": 0}, "mean_difference": 0.0733, "mean_absolute_difference_as_percent_of_the_mean_size": 5.9, "mean_absolute_difference_in_changes_between_members_as_percent_of_their_mean_size": 4.2}, "rev-vdW-DF2 against r²SCAN+rVV10": {"on_each_member's_sign": {"agree": 5, "disagree": 0, "too_close_to_tell": 1}, "on_each_pair's_order": {"agree": 15, "disagree": 0}, "mean_difference": 0.00167, "mean_absolute_difference_as_percent_of_the_mean_size": 4.8, "mean_absolute_difference_in_changes_between_members_as_percent_of_their_mean_size": 4.0}, "RPBE against r²SCAN+rVV10": {"on_each_member's_sign": {"agree": 4, "disagree": 1, "too_close_to_tell": 1}, "on_each_pair's_order": {"agree": 14, "disagree": 1}, "mean_difference": 0.188, "mean_absolute_difference_as_percent_of_the_mean_size": 13.8, "mean_absolute_difference_in_changes_between_members_as_percent_of_their_mean_size": 6.6}, "ωB97M-V on a cluster against r²SCAN+rVV10": {"on_each_member's_sign": {"agree": 5, "disagree": 0, "too_close_to_tell": 1}, "on_each_pair's_order": {"agree": 15, "disagree": 0}, "mean_difference": 0.055, "mean_absolute_difference_as_percent_of_the_mean_size": 5.3, "mean_absolute_difference_in_changes_between_members_as_percent_of_their_mean_size": 2.5}, "CCSD(T) on a cluster against r²SCAN+rVV10": {"on_each_member's_sign": {"agree": 4, "disagree": 0, "too_close_to_tell": 1}, "on_each_pair's_order": {"agree": 10, "disagree": 0}, "mean_difference": 0.07, "mean_absolute_difference_as_percent_of_the_mean_size": 5.6, "mean_absolute_difference_in_changes_between_members_as_percent_of_their_mean_size": 3.2}}}, {"quantity": "the adsorption energy, in eV", "methods_and_checks": ["Plane-wave PAW DFT on slabs in VASP 6.6.1, with no zero-point terms. A learned potential proposed the structures, r²SCAN+rVV10 converged them, and any other method is a single point on those. Where 17 saddles from the same search were set against experiments, mostly for small molecules on silicon and metals, r²SCAN+rVV10's energy from the gas was off by 0.38 eV on average (70% of their mean size), and too low in 16. Against seven measured activation energies of eliminations from silanes, halodisilanes and germanes in the gas, r²SCAN+rVV10 with zero-point terms was off by 0.18 eV on average (8%), and missed our mark on the changes between like reactions (0.28 eV off, or about 100% of their mean size). On those molecules ωB97M-V (7%) and CCSD(T) (5%) met our marks. The highest step of one atom's removal didn't predict the measured activation energies of eight whole etches of Si and SiO₂, and missed our mark. Three of those, all by halogens or their atoms, had a stage for which no path to a stable product was found, and the other five were off by 0.8 eV on average (about 80%). These checks, and any counts of repeated searches, are from calculations in our DFT code, another code. The quickest 26 of 28 steps that were searched afresh in both codes had the same sort of outcome, though in one a search found only a part of the path. Their r²SCAN+rVV10 barriers and other energies differed by a mean 0.018 eV (under 2%), and by at most 0.05 eV but for two reaction energies (0.13 and 0.28 eV), whose searches probably found different products. The other 2 weren't compared. RPBE has no dispersion term, so can put a state that dispersion binds, as it does a large adsorbed molecule, far too high. The methods' agreement is therefore also counted without it. A value “on a cluster” is a hybrid's on the slab, corrected to the named method on a cluster that is cut from it, and so isn't independent of that hybrid's."], "members": [{"member": "HBr", "r²SCAN+rVV10": -0.21, "HSE06-D3(BJ)": -0.3, "rev-vdW-DF2": -0.22, "RPBE": 0.16, "ωB97M-V on a cluster": -0.23}, {"member": "HCl", "r²SCAN+rVV10": -0.2, "CCSD(T) on a cluster": -0.2, "HSE06-D3(BJ)": -0.25, "rev-vdW-DF2": -0.21, "RPBE": 0.14, "ωB97M-V on a cluster": -0.21}, {"member": "HF", "r²SCAN+rVV10": -0.24, "CCSD(T) on a cluster": -0.16, "HSE06-D3(BJ)": -0.2, "rev-vdW-DF2": -0.2, "RPBE": 0.02, "ωB97M-V on a cluster": -0.18}, {"member": "H₂O", "r²SCAN+rVV10": -0.26, "CCSD(T) on a cluster": -0.21, "HSE06-D3(BJ)": -0.24, "rev-vdW-DF2": -0.24, "RPBE": 0.08, "ωB97M-V on a cluster": -0.23}, {"member": "MeOH", "r²SCAN+rVV10": -0.31, "CCSD(T) on a cluster": -0.29, "HSE06-D3(BJ)": -0.3, "rev-vdW-DF2": -0.29, "RPBE": 0.18, "ωB97M-V on a cluster": -0.3}], "agreement": {"margin": 0.03, "all methods but RPBE and ωB97M-V on a cluster and CCSD(T) on a cluster": {"on_each_member's_sign": {"agree": 5, "disagree": 0}, "on_each_pair's_order": {"agree": 3, "disagree": 2, "too_close_to_tell": 5}}, "all methods": {"on_each_member's_sign": {"agree": 0, "disagree": 4, "too_close_to_tell": 1}, "on_each_pair's_order": {"agree": 0, "disagree": 7, "too_close_to_tell": 3}}, "HSE06-D3(BJ) against r²SCAN+rVV10": {"on_each_member's_sign": {"agree": 5, "disagree": 0}, "on_each_pair's_order": {"agree": 3, "disagree": 2, "too_close_to_tell": 5}, "mean_difference": -0.014, "mean_absolute_difference_as_percent_of_the_mean_size": 17.2, "mean_absolute_difference_in_changes_between_members_as_percent_of_their_mean_size": 122.2}, "rev-vdW-DF2 against r²SCAN+rVV10": {"on_each_member's_sign": {"agree": 5, "disagree": 0}, "on_each_pair's_order": {"agree": 4, "disagree": 0, "too_close_to_tell": 6}, "mean_difference": 0.012, "mean_absolute_difference_as_percent_of_the_mean_size": 8.2, "mean_absolute_difference_in_changes_between_members_as_percent_of_their_mean_size": 48.1}, "RPBE against r²SCAN+rVV10": {"on_each_member's_sign": {"agree": 0, "disagree": 4, "too_close_to_tell": 1}, "on_each_pair's_order": {"agree": 3, "disagree": 3, "too_close_to_tell": 4}, "mean_difference": 0.36, "mean_absolute_difference_as_percent_of_the_mean_size": 147.5, "mean_absolute_difference_in_changes_between_members_as_percent_of_their_mean_size": 181.5}, "ωB97M-V on a cluster against r²SCAN+rVV10": {"on_each_member's_sign": {"agree": 5, "disagree": 0}, "on_each_pair's_order": {"agree": 4, "disagree": 0, "too_close_to_tell": 6}, "mean_difference": 0.014, "mean_absolute_difference_as_percent_of_the_mean_size": 10.7, "mean_absolute_difference_in_changes_between_members_as_percent_of_their_mean_size": 74.1}, "CCSD(T) on a cluster against r²SCAN+rVV10": {"on_each_member's_sign": {"agree": 4, "disagree": 0}, "on_each_pair's_order": {"agree": 3, "disagree": 1, "too_close_to_tell": 2}, "mean_difference": 0.0375, "mean_absolute_difference_as_percent_of_the_mean_size": 14.9, "mean_absolute_difference_in_changes_between_members_as_percent_of_their_mean_size": 77.1}}}]}